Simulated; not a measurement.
{"material": "amorphous Sb₂₀Te₄₃Se₃₇", "nominal_atomic_percent": {"Sb": 20.0, "Se": 37.0, "Te": 43.0}, "how_its_cells_were_made": "A learned potential (a NEP) cooled 6 melts of about 100 atoms (starting temperature 1200 K) at 0.7 K/ps, under 0.3 GPa, and another, PET-MAD, annealed them. VASP, in r²SCAN+rVV10 without spin, then relaxed each glass's atoms and volume at 0 K. The melts were cooled under a load, which was chosen to bring six trial glasses near their measured densities. So fast a quench leaves more disorder than a real glass has, and the composition may really crystallise or unmix.", "cell": "Number 3 of 6. One cell's values scatter about the glass's.", "atoms_in_the_cell": {"Sb": 20, "Se": 37, "Te": 43}, "structure": {"method": "A learned potential's quench, last relaxed in r²SCAN+rVV10 by our DFT code.", "cubic_cell_side_angstrom": 14.805, "positions_angstrom": {"Sb": [[5.6, 5.55, 0.19], [3.43, 7.36, 11.73], [9.83, 0.21, 2.57], [8.89, 3.67, 14.41], [9.74, 11.09, 3.17], [13.9, 4.15, 8.61], [2.76, 9.21, 2.55], [7.07, 5.91, 11.38], [14.34, 4.52, 3.87], [1.59, 6.42, 0.43], [10.56, 4.21, 10.65], [7.13, 13.22, 5.66], [3.04, 1.39, 3.9], [11.28, 12.7, 6.44], [3.79, 11.24, 7.23], [4.97, 7.61, 7.86], [14.64, 11.52, 5.12], [5.23, 3.62, 7.66], [13.04, 0.89, 4.76], [1.27, 13.93, 10.45]], "Se": [[5.37, 9.53, 6.08], [0.04, 2.58, 5.58], [2.45, 4.35, 7.24], [4.42, 2.06, 11.35], [6.4, 12.78, 8.11], [3.07, 5.27, 13.32], [11.8, 2.65, 8.23], [0.87, 12.12, 8.66], [12.3, 8.9, 14.41], [8.14, 5.45, 1.42], [10.72, 13.09, 9.14], [0.08, 3.58, 1.45], [3.8, 13.31, 10.84], [11.0, 14.54, 0.29], [6.51, 3.66, 13.32], [12.74, 10.41, 6.49], [1.67, 1.12, 8.74], [9.78, 5.7, 12.74], [2.51, 8.83, 14.75], [12.96, 5.11, 10.85], [1.89, 13.02, 13.66], [13.5, 14.22, 6.79], [5.49, 11.0, 2.03], [0.55, 7.84, 3.11], [4.61, 5.63, 10.2], [6.28, 7.49, 13.28], [4.34, 14.36, 2.59], [1.84, 9.94, 5.77], [11.74, 12.73, 3.66], [6.17, 5.7, 6.43], [3.45, 9.73, 9.52], [14.28, 6.4, 13.72], [1.01, 6.73, 10.61], [12.55, 0.97, 9.8], [7.9, 3.37, 8.32], [2.18, 14.24, 5.61], [8.17, 13.05, 2.42]], "Te": [[2.33, 6.74, 6.51], [13.01, 6.14, 6.64], [2.24, 0.65, 14.42], [11.58, 1.32, 12.13], [14.15, 12.49, 13.87], [7.14, 3.59, 3.64], [2.17, 2.87, 10.54], [3.05, 4.8, 3.53], [14.72, 14.65, 2.66], [3.4, 12.5, 4.15], [5.62, 10.35, 10.74], [6.39, 14.03, 13.9], [8.75, 1.0, 8.69], [13.05, 1.28, 0.93], [11.12, 11.13, 0.12], [14.77, 10.26, 12.39], [14.31, 10.15, 2.61], [7.39, 8.42, 9.75], [11.52, 3.77, 3.44], [13.68, 10.93, 9.95], [11.18, 7.95, 3.32], [8.55, 10.52, 13.98], [12.88, 5.27, 0.8], [3.77, 3.11, 1.43], [5.61, 1.83, 5.36], [5.24, 11.58, 14.38], [9.17, 11.16, 9.53], [9.64, 6.21, 8.71], [4.74, 7.09, 3.13], [10.65, 4.8, 5.93], [8.83, 10.92, 5.97], [0.68, 8.07, 8.49], [8.86, 7.45, 4.59], [9.24, 0.39, 5.94], [11.69, 8.03, 8.91], [5.25, 0.19, 9.6], [8.58, 12.99, 12.54], [7.36, 1.6, 1.7], [8.8, 1.26, 11.89], [0.53, 2.0, 12.79], [7.23, 9.0, 2.62], [10.85, 9.53, 11.11], [10.47, 7.34, 0.62]]}}, "density": {"method": "The volume that VASP's r²SCAN+rVV10 gave after the learned potential's quench.", "known_error": "It was about 4% under the measured density in 32 chalcogenide glasses and films.", "g_per_cm3": 5.55}, "thermal_conductivity": {"method": "Calculated by the harmonic theory of Allen and Feldman, in r²SCAN+rVV10 without spin, by our plane-wave PAW DFT code. That relaxed the cell's atoms again at its volume, to 0.003 eV/Å, and found its force constants by perturbation theory, at 300 eV and Γ. They were interpolated to 4×4×4 wavevectors. The long-ranged forces of the Born charges are left out in this cell, where the filled and empty levels at that k-point, which may be a defect's, lie within 0.5 eV, and the levels there are smeared by 0.05 eV. A mode's diffusivity sums its couplings to the others by the heat flux, and we gave that sum's delta function a Gaussian's standard deviation of 0.29 meV, which is four spacings of the lower half of the modes. The modes have Bose–Einstein statistics, and the structure is frozen at every temperature. Anharmonicity, the long free paths of sound waves, any electrons' heat and a film's interfaces are left out.", "known_error": "It usually reads low, and it failed its check on changes. For about 35 chalcogenide glasses and films at room temperature, it gave a median of about 0.75 of the measured value, and 0.6 to 1.15 for eight in ten. Most bulk selenides read about 0.7, as did Ge₂Sb₂Te₅, the best-measured film, while one laboratory's films and two Te-rich glasses mostly read high. It followed the changes among bulk Ge–Ga–Se glasses, but among like tellurides it did worse than assuming none. Other temperatures are unchecked, and many such glasses soften or crystallise below 600 K.", "at_300_k_w_per_m_k": 0.148, "along_x_y_and_z_at_300_k_w_per_m_k": [0.147, 0.156, 0.142], "by_temperature_w_per_m_k": {"100 K": 0.139, "150 K": 0.144, "200 K": 0.147, "250 K": 0.148, "300 K": 0.148, "400 K": 0.149, "500 K": 0.149, "600 K": 0.149}}, "run_times": ["r²SCAN+rVV10 relaxation, perturbation theory and Allen–Feldman sums in our DFT code (100 atoms): 2,772 s on 16 vCPUs (AMD EPYC)."]}